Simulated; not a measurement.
{"formula": "Cs4TlCa3F12", "space_group": "Im-3m", "property": "magnetic ground state among collinear orders", "method": {"name": "r²SCAN", "program": "dft", "known_error": "On insulators without a U in our tests, it told rightly whether a magnet has a net moment or is an antiferromagnet in 124 of 135, missed measured ordered moments by 0.4 μB on average, and gave an order to 9 of 22 that really have none. Its competing phases and elements may have used any of our builds. Put on one zero, their energies agreed within 0.13 meV per atom in nine of ten, but about one magnetic run in fifty ended in another state."}, "notes": ["The moments are spins alone, and a site's is that within a sphere whose radius is about 0.4 of its atom's shortest bond.", "A label such as F2 counts that element's sites, in the structure's order.", "The values with spin–orbit coupling rest on a further run, with no atom moved and the spins started along c. All the others leave it out."], "caution": "Some of these results are doubtful; see the notes after them.", "values": {"magnetic_order": "antiferromagnetic", "kind_of_order_is_decided_in_this_method": true, "net_moment_μB_per_formula_unit": 0.0, "site_moments_μB": {"Tl": [0.23, -0.23], "F2": [0.07, -0.07]}, "with_spin_orbit": {"sizes_of_spin_moments_μB": {"Tl": 0.23}}, "without_it_on_the_same_k_points": {"sizes_of_spin_moments_μB": {"Tl": 0.23}}, "list_of_orders": [{"order": "the ground state's order (spins opposed in half of the Tl–Tl pairs at 7.92 Å)", "energy_meV_per_magnetic_atom": -4.8}, {"order": "spins opposed in all of the Tl–Tl pairs at 7.92 Å", "energy_meV_per_magnetic_atom": -0.9}, {"order": "parallel spins", "energy_meV_per_magnetic_atom": 0}, {"order": "no moments", "energy_meV_per_magnetic_atom": 126}]}, "structure": {"cell": {"a": 9.145}, "sites": [["Cs", "8c", 0.25, 0.25, 0.25], ["Tl", "2a", 0, 0, 0], ["Ca", "6b", 0, 0.5, 0.5], ["F", "12d", 0.25, 0, 0.5], ["F", "12e", 0.2582, 0, 0]], "relaxed_in": "r²SCAN", "starting_structure": "a calculated one from the Alexandria database"}, "ground_state": {"method": "r²SCAN", "program": "dft", "energy_above_hull_meV_per_atom": 45}, "notes_on_the_results": {"notes": ["By their coarse meshes of k-points, the list's energies can be several meV off.", "Spins are opposed in half of the Tl–Tl pairs at 7.92 Å and in 2/3 at 9.15 Å. The spins form alternating (110) layers, 6.5 Å apart. With its spins parallel, the net moment is 1.00 μB per formula unit, which counts the spin outside the spheres too.", "This is the lowest state found from four collinear starts. The list's distances and energies, per Tl, are from rougher runs with fewer k-points, on the structure relaxed from parallel spins. With the full k-points, and relaxed only where that promised a gain, this state lies 4.8 meV per Tl below parallel spins. Relaxing this order promised next to no gain, so its structure is the one to which the parallel start relaxed. In the list, the state at +126 is a metal.", "By our own fit to the orders' energies, the couplings compete. So a non-collinear order, which this search leaves out, is likely to be lower.", "Where a spin is spread over several atoms, as here, the gap in r²SCAN was typically about half of HSE06's in our tests.", "By the formula's charges, its Tl has a partly filled s shell, so in the real crystal those ions may split into two valences, and have no moments. In our tests the lowest forms of BaBiO₃, SrBiO₃ and BiO₂ had two Bi sites and no moments."]}}